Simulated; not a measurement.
{"formula": "RbRhAs", "space_group": "P4/nmm", "property": "Bader charges", "method": {"name": "r²SCAN+rVV10, with Bader's analysis of the density", "program": "our DFT code", "known_error": "In our tests on over 100 crystals, our DFT code's and VASP's mean charges of an element differed by 0.01 e in the median, and by about 0.3 e at most, in perchlorates, where our DFT code's match a calculation with all the electrons."}, "notes": ["A Bader charge is not an oxidation state: in a salt it's usually smaller, and in an alloy it also counts how the atoms share the space.", "Our own script averages the atoms' charges, and gives any maximum of the density on a bond between two like atoms of a non-metal or metalloid to those atoms.", "Electrons between the atoms, as in an electride, count as an atom's unless the density has a maximum there."], "values": {"mean_charges_e": {"Rb": 0.54, "Rh": -0.21, "As": -0.31}, "mean_basin_volumes_Å3": {"Rb": 43.6, "Rh": 18.4, "As": 26.8}, "electrons_outside_the_atoms_per_formula_unit": 0.02}, "structure": {"origin_choice": 2, "cell": {"a": 4.021, "c": 11.152}, "sites": [["Rb", "2c", 0.25, 0.25, 0.2965], ["Rh", "2a", 0.75, 0.25, 0], ["As", "2c", 0.25, 0.25, 0.8772]], "relaxed_in": "r²SCAN+rVV10", "starting_structure": "a calculated one, made by putting other elements into a structure from the Materials Project or the Crystallography Open Database and relaxing it with the learned potential PET-OMat"}, "ground_state": {"method": "r²SCAN+rVV10", "program": "our DFT code", "energy_above_hull_meV_per_atom": 0, "magnetic_order": "none"}, "notes_on_the_results": {"notes": ["The density has maxima away from the nuclei, whose 0.02 electrons per formula unit belong to no atom."]}, "run_times": {"this_property": ["Our DFT code, r²SCAN+rVV10 single point with Bader charges (6 atoms, 486 k-points, spin-polarised): 1.9 min on 4 vCPUs (Intel Xeon)."]}}